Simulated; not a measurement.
{"formula": "BiPS4", "space_group": "P2_1/c", "property": "Bader charges", "method": {"name": "r²SCAN+rVV10, with Bader's analysis of the density", "program": "our DFT code", "known_error": "In our tests on over 100 crystals, our DFT code's and VASP's mean charges of an element differed by 0.01 e in the median, and by about 0.3 e at most, in perchlorates, where our DFT code's match a calculation with all the electrons."}, "notes": ["A Bader charge is not an oxidation state: in a salt it's usually smaller, and in an alloy it also counts how the atoms share the space.", "Our own script averages the atoms' charges, and gives any maximum of the density on a bond between two like atoms of a non-metal or metalloid to those atoms.", "The values leave out spin–orbit coupling.", "The remaining notes are on the crystal's structure and ground state.", "Without spin–orbit coupling, the gap in r²SCAN+rVV10 of a compound of Pb, Bi or Po can be far wider than the real one, as it is in PbTe and Bi₂Te₃.", "With spin–orbit coupling a gap in r²SCAN+rVV10 is usually too narrow, so it needn't be nearer the real one than the gap without."], "values": {"mean_charges_e": {"Bi": 1.44, "P": 1.55, "S": -0.75}, "mean_basin_volumes_Å3": {"Bi": 21.4, "P": 10.1, "S": 29.0}}, "structure": {"cell": {"a": 8.326, "b": 6.604, "c": 12.857, "beta": 122.56}, "sites": [["Bi", "4e", 0.0737, 0.1712, 0.1687], ["P", "4e", 0.2091, 0.2298, 0.4642], ["S", "4e", 0.0749, 0.7431, 0.5904], ["S", "4e", 0.2475, 0.5354, 0.8965], ["S", "4e", 0.2637, 0.0502, 0.8746], ["S", "4e", 0.3805, 0.2534, 0.1498]], "relaxed_in": "r²SCAN+rVV10", "starting_structure": "a guess, made by putting other elements into another crystal's structure, and relaxing or resizing it with learned potentials"}, "ground_state": {"method": "r²SCAN+rVV10", "program": "our DFT code", "energy_above_hull_meV_per_atom": 0, "magnetic_order": "none"}, "run_times": {"this_property": ["Our DFT code, r²SCAN+rVV10 single point with Bader charges (24 atoms, 72 k-points): 26 s on 16 vCPUs (AMD EPYC)."]}}